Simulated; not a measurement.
{"formula": "SrNiIrP2", "space_group": "I-4m2", "property": "Bader charges", "method": {"name": "r²SCAN, with Bader's analysis of the density", "program": "our DFT code", "known_error": "In our tests on over 100 crystals, our DFT code's and VASP's mean charges of an element differed by 0.01 e in the median, and by about 0.3 e at most, in perchlorates, where our DFT code's match a calculation with all the electrons."}, "notes": ["A Bader charge is not an oxidation state: in a salt it's usually smaller, and in an alloy it also counts how the atoms share the space.", "Our own script averages the atoms' charges, and gives any maximum of the density on a bond between two like atoms of a non-metal or metalloid to those atoms.", "Electrons between the atoms, as in an electride, count as an atom's unless the density has a maximum there.", "The values leave out spin–orbit coupling."], "structure": {"cell": {"a": 3.916, "c": 11.691}, "sites": [["Sr", "2a", 0, 0, 0], ["Ni", "2c", 0, 0.5, 0.25], ["Ir", "2d", 0, 0.5, 0.75], ["P", "4e", 0, 0, 0.3538]], "relaxed_in": "r²SCAN", "starting_structure": "a calculated one from the Alexandria database"}, "values": {"mean_charges_e": {"Sr": 1.43, "Ni": 0.18, "Ir": -0.55, "P": -0.53}, "mean_basin_volumes_Å3": {"Sr": 18.5, "Ni": 11.9, "Ir": 19.7, "P": 19.8}}, "ground_state": {"method": "r²SCAN", "program": "our DFT code", "energy_above_hull_meV_per_atom": 101, "magnetic_order": "none"}, "run_times": {"this_property": ["Our DFT code, r²SCAN single point with Bader charges (5 atoms, 972 k-points): 20 s on 4 vCPUs (AMD EPYC)."]}}